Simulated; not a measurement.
{"formula": "Ba5Sb2O2", "space_group": "C2/m", "property": "Mössbauer parameters", "of": {"nucleus": "121Sb"}, "method": {"name": "r²SCAN+rVV10", "program": "dft", "known_error": "In our tests its isomer shifts missed 16 measured ones by 0.5 mm/s on average, and its quadrupole couplings missed 83 measured ones of various elements, three of them Sb's, by 10% in the median."}, "notes": ["The parameters are for atoms at rest. Velocities are for the γ ray of 37.13 keV. The coupling is eQVzz, for the ground level's tabulated quadrupole moment Q of −543 mb (Stone, IAEA, INDC(NDS)-0833, 2021).", "The isomer shift is against InSb, from the density at the nucleus by a straight line that is fitted to the measured shifts of 16 sites. In our tests that line put InSb itself at +0.47 mm/s, and not at zero. How well it ranks similar crystals hasn't been tested.", "Spin–orbit coupling is left out, which can move the gradients at and beside Sb. In our tests it moved some heavy elements' by next to nothing, and Bi's in Bi₂Se₃ by over half.", "The remaining notes are on the crystal's structure and ground state.", "The gap in r²SCAN+rVV10 is typically 20 to 30% too narrow, by our tests."], "caution": "The crystal's structure or ground state is in some doubt; see the notes after the results.", "values": {"sites": {"Sb": {"isomer_shift_mm_per_s": 1.02, "quadrupole_coupling_mm_per_s": -0.87, "Vzz_1e21_V_per_m2": 1.99, "asymmetry": 0.29, "Vzz_axis": "towards a neighbouring Ba"}}}, "structure": {"cell": {"a": 14.133, "b": 5.565, "c": 7.988, "beta": 106.33}, "sites": [["Ba", "2a", 0, 0, 0], ["Ba", "4i", 0.145, 0, 0.5697], ["Ba", "4i", 0.3307, 0, 0.1038], ["Sb", "4i", 0.3993, 0, 0.7032], ["O", "4i", 0.1601, 0, 0.8885]], "relaxed_in": "r²SCAN+rVV10", "starting_structure": "a calculated one from the Alexandria database"}, "ground_state": {"method": "r²SCAN+rVV10", "program": "dft", "energy_above_hull_meV_per_atom": 95, "magnetic_order": "none"}, "notes_on_the_results": {"notes": ["By Löwdin's projections, Sb's valence shell holds 1.54 s and 3.96 p electrons, of which the p orbital along the axis of Vzz holds 1.31 electrons, and the two across it 1.32 each on average. These counts move charge from anions to cations, so they compare only between sites with like neighbours, and to about 0.03 electron. In our tests an imbalance of under 0.2 electron followed the gradient poorly. In a few test crystals an s electron was worth about −19 mm/s of shift, and a p electron +1.", "The remaining notes are on the crystal's structure and ground state.", "Another structure of this formula, one from Alexandria in space group P4/mmm, lies 53 meV per atom below the crystal."]}, "run_times": {"this_property": ["r²SCAN+rVV10 single point with electric field gradients (9 atoms, 120 k-points): 27 s on 4 vCPUs (AMD EPYC).", "r²SCAN+rVV10 single point (9 atoms, 120 k-points): 38 s on 4 vCPUs (AMD EPYC).", "Together these used 4.3 vCPU-minutes."]}}